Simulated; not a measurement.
{"formula": "PdGeTe", "space_group": "Pca2_1", "property": "orbital make-up of the electronic states", "method": {"name": "r²SCAN, with Löwdin's projections of the states", "program": "our DFT code", "known_error": "In our tests on 61 crystals, our DFT code and VASP agreed within 0.05 eV on a centre and 1 point on a share nine times in ten, but another choice of orbitals often changes a share by 10 to 60% of itself, and typically moves a centre by 0.1 eV, or by 0.3 for an early metal's d and 0.7 for a metal's p."}, "notes": ["Our DFT code projects the states on free atoms' orbitals, made orthogonal by Löwdin's method, and our own script averages over energy, so counts and shares are approximate.", "A shell's centre is the mean energy of the middle 80% of its filled states, over all its element's atoms, and its marks are the means around their 10% and 90% points. Its count includes its share of the bonds, so a formally empty shell has one too.", "Energies are from the Fermi level, and states are counted down to −12 eV, or −17 for Ge 4s, Ge 4p, Te 5s and Te 5p. A shell may have gaps between its marks, so its centre is a mean and needn't be a level. Weight in a distant band can pull a mark far out, and the centre too.", "Densities of states are of both spins, and are converged to about 5%, except beside narrow peaks and in dips. Those at the Fermi level are averaged over about 0.1 eV, so beside a steep edge they take in its tail.", "The rest of the states lies in shells that aren't named, such as most elements' outer s, or in no orbital, as between the atoms. Most metals' empty p shells aren't projected on, so their neighbours' counts and shares take in part of that weight.", "These states are calculated without spin–orbit coupling, which would split Te 5p."], "caution": "The crystal's structure or ground state is in some doubt; see the notes after the results.", "values": {"filled_shells": {"Pd 4d": {"electrons_per_atom": 9.1, "centre_eV": -3.6, "lower_mark_eV": -5.2, "upper_mark_eV": -2.3}, "Ge 4s": {"electrons_per_atom": 1.6, "centre_eV": -8.03, "lower_mark_eV": -10.3, "upper_mark_eV": -2.9}, "Ge 4p": {"electrons_per_atom": 2.5, "centre_eV": -2.99, "lower_mark_eV": -7.4, "upper_mark_eV": -0.6}, "Te 5s": {"electrons_per_atom": 1.8, "centre_eV": -11.47, "lower_mark_eV": -12.8, "upper_mark_eV": -5.8}, "Te 5p": {"electrons_per_atom": 4.1, "centre_eV": -3.16, "lower_mark_eV": -6.2, "upper_mark_eV": -0.6}}, "states_at_the_fermi_level_per_eV_per_atom": 0.14, "mean_states_per_eV_per_atom_in_ranges_from_the_fermi_level": {"−1.5 to 0 eV": 0.52, "−0.3 to 0 eV": 0.37, "0 to 0.3 eV": 0.084, "0 to 1.5 eV": 0.3}, "shares_at_the_fermi_level_percent": {"Te 5p": 49, "Ge 4p": 26, "Pd 4d": 14, "Ge 4s": 5, "Te 5s": 2, "the rest": 5}, "states_at_the_fermi_level_per_eV_per_atom_of_its_element": {"Pd 4d": 0.06, "Ge 4s": 0.021, "Ge 4p": 0.11, "Te 5s": 0.007, "Te 5p": 0.21}}, "structure": {"cell": {"a": 6.318, "b": 6.366, "c": 6.313}, "sites": [["Pd", "4a", 0.0156, 0.2301, 0], ["Ge", "4a", 0.1242, 0.1185, 0.3694], ["Te", "4a", 0.1221, 0.6382, 0.1161]], "relaxed_in": "r²SCAN", "starting_structure": "a calculated one, made by putting other elements into a structure from the Materials Project or the Crystallography Open Database and relaxing it with the learned potential PET-OMat"}, "ground_state": {"method": "r²SCAN", "program": "our DFT code", "energy_above_hull_meV_per_atom": 25, "magnetic_order": "none"}, "notes_on_the_results": {"notes": ["Within 1.5 eV of the Fermi level the density of states, per eV and atom and averaged over about 0.1 eV, is highest (0.72) at −0.85 eV. Within 1.5 eV of the Fermi level it is lowest (0.082) at +0.15 eV.", "The remaining notes are on the crystal's structure and ground state.", "The crystal lies 25 meV per atom above another structure of this formula, one built by analogy in space group Pbca."]}, "run_times": {"this_property": ["Our DFT code, r²SCAN single point with density of states (12 atoms, 6×6×6 k-mesh, 11×11×11 k-mesh for the density of states): 68 s on 16 vCPUs (AMD EPYC)."]}}